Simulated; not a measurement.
{"formula": "HgP15", "space_group": "P-1", "property": "relaxed structure and formation energy", "method": {"name": "r²SCAN+rVV10", "program": "dft", "known_error": "On crystals of molecules or chains in our tests, it missed measured formation enthalpies by 0.07 eV per atom and volumes by 3% on average. Its competing phases and elements may have used any of our builds. Put on one zero, their energies agreed within 0.13 meV per atom in nine of ten, but about one magnetic run in fifty ended in another state."}, "notes": ["A learned potential took the relaxation's first steps, and DFT finished it. No distortion of lower symmetry was looked for, except any that an order of spins or orbitals brings, so the crystal may be unstable against one.", "The values with spin–orbit coupling rest on a further run, with no atom moved. All the others leave it out.", "The hull is built from a list of measured and predicted phases of these elements, in the same method. Most of those were relaxed by a learned potential and then loosely by DFT, which in a few left the potential's cell as it was.", "A label such as P1 counts that element's sites, in the structure's order.", "Our list of phases has no other structure of this formula, so none was compared."], "caution": "Some of these results are doubtful; see the notes after them.", "values": {"formation_energy_eV_per_atom": 0.036, "energy_above_hull_meV_per_atom": 36, "cohesive_energy_eV_per_atom": 3.34, "band_gap_eV": 0.23, "gap_is_direct": false, "least_direct_gap_eV": 0.38, "density_g_per_cm3": 3.3, "volume_Å3_per_atom": 20.93, "magnetic_order": "none", "formation_energy_with_spin_orbit_eV_per_atom": 0.037, "band_gap_with_spin_orbit_eV": 0.23, "least_direct_gap_with_spin_orbit_eV": 0.38, "dimensions_of_bonding": 1, "is_polar": false, "nearest_neighbours_Å": {"P–P": 2.18, "Hg–P": 2.66}, "neighbours": {"Hg": "4 P at 2.66 to 3.19 Å [HgP₄, with angles of 79 to 144°; 2 more P at 3.38 to 3.42 Å]", "P1, P2, P3, P6, P8, P10, P13 and P15": "3 P at 2.18 to 2.28 Å", "P4 and P11": "3 P at 2.20 to 2.30 Å", "P5": "2 P at 2.18 and 2.19 Å (98° apart) and 1 Hg at 2.66 Å", "P7 and P14": "3 P at 2.22 to 2.34 Å and 1 Hg at 2.77 to 3.03 Å", "P9": "3 P (1 at 2.19, 1 at 2.20 and 1 at 2.22 Å)", "P12": "3 P (1 at 2.19 and 2 at 2.22 Å) and 1 Hg at 3.19 Å"}, "lowest_mixture_of_other_formulas": [{"formula": "P", "share_of_atoms": 0.938}, {"formula": "Hg", "share_of_atoms": 0.062}], "energy_above_that_mixture_meV_per_atom": 36}, "structure": {"cell": {"a": 7.074, "b": 9.18, "c": 11.345, "alpha": 97.79, "beta": 102.09, "gamma": 107.83}, "sites": [["Hg", "2i", 0.2403, 0.2088, 0.4784], ["P", "2i", -0.0039, 0.3329, 0.9131], ["P", "2i", 0.0696, 0.496, 0.3449], ["P", "2i", 0.0291, 0.9132, 0.1523], ["P", "2i", 0.0907, 0.7312, 0.7862], ["P", "2i", 0.0892, 0.9149, 0.3493], ["P", "2i", 0.247, 0.6283, 0.2343], ["P", "2i", 0.1937, 0.4147, 0.6636], ["P", "2i", 0.2485, 0.7981, 0.6422], ["P", "2i", 0.2862, 0.4346, 0.8664], ["P", "2i", 0.3247, 0.0105, 0.1056], ["P", "2i", 0.334, 0.6839, 0.9298], ["P", "2i", 0.369, 0.8544, 0.3711], ["P", "2i", 0.3955, 0.2648, 0.1463], ["P", "2i", 0.4422, 0.6463, 0.654], ["P", "2i", 0.4445, 0.0336, 0.7486]], "relaxed_in": "r²SCAN+rVV10", "before_relaxation": {"source": "a guess, made by putting other elements into another crystal's structure, and relaxing or resizing it with learned potentials", "space_group": "P-1", "cell": {"a": 7.338, "b": 9.328, "c": 11.791, "alpha": 101.42, "beta": 96.08, "gamma": 109.17}, "sites": [["Hg", "2i", 0.2343, 0.2052, 0.4959], ["P", "2i", 0.0142, 0.309, 0.8856], ["P", "2i", 0.0444, 0.5073, 0.3443], ["P", "2i", 0.0444, 0.9413, 0.19], ["P", "2i", 0.1113, 0.7133, 0.7909], ["P", "2i", 0.1304, 0.9394, 0.3727], ["P", "2i", 0.2107, 0.6355, 0.2287], ["P", "2i", 0.226, 0.4295, 0.6459], ["P", "2i", 0.2698, 0.8061, 0.6568], ["P", "2i", 0.2954, 0.4136, 0.831], ["P", "2i", 0.3144, 0.019, 0.1158], ["P", "2i", 0.3418, 0.6607, 0.9091], ["P", "2i", 0.3802, 0.8603, 0.3576], ["P", "2i", 0.3948, 0.2736, 0.1714], ["P", "2i", 0.4565, 0.6564, 0.64], ["P", "2i", 0.4604, 0.0338, 0.7716]]}}, "notes_on_the_results": {"notes": ["With a gap as narrow as this crystal's, r²SCAN+rVV10 can put the wrong valley lowest, as it does in Ge.", "The crystal's relaxation moved far from the starting structure.", "The strongest bonds, judged by their lengths, form chains, and the shortest contact between those is Hg–P at 3.19 Å.", "The formation energy is relative to solid Hg and black P (measured enthalpies usually start from red P or else from white P, which lies higher).", "No moments survive from a start with parallel spins.", "The band gap is indirect, from a point near k = (0.5, −0.27, 0.3) to the zone-boundary point k = (0, 0.5, −0.5). The least direct gap lies at a point near k = (0.2, 0.39, −0.51). Here k is in the reciprocal axes of the conventional cell.", "Spin–orbit coupling changes the gap by at most a third, and on average narrows the direct gaps by under a third of the least one, so the bands are taken not to be inverted by it.", "In r²SCAN+rVV10, a gap as narrow as this crystal's is often half the real one, or less."]}, "run_times": {"relaxation_and_ground_state": ["The learned potential PET-MAD, first guess at the structure, which DFT may not use (32 atoms): 10 s on 4 vCPUs (Intel Xeon).", "r²SCAN+rVV10 single point, 3 runs (32 atoms): from 10 s (24 k-points) to 37 s (96 k-points) on 16 vCPUs (Intel Xeon), summing to 61 s.", "r²SCAN+rVV10 relaxation, 3 runs (32 atoms): from 13 s (72 k-points, 2 steps) to 51 s (60 k-points, 14 steps) on 16 vCPUs, summing to 96 s.", "r²SCAN+rVV10 single point with band energies, 3 runs (32 atoms, 40 k-points): from 20 s (bands at 30 k-points) to 52 s (bands at 130 k-points) on 16 vCPUs (Intel Xeon), summing to 1.8 min.", "r²SCAN+rVV10+SOC single point with band energies, 2 runs (32 atoms, 24 k-points): 25 s (bands at 15 k-points) and 42 s (with a search for the band edges over many further k-points) on 16 vCPUs (Intel Xeon).", "Together these used 89 vCPU-minutes."]}}